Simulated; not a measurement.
{"series": "Selective deposition: each precursor, with no inhibitor, on two surfaces. The first is bare TiN(100), and the second is amorphous HfO₂ with 6.7 OH per nm²", "what_changes": "the precursor", "about": "These values are gathered from the members' own records, and the series may have further members that aren't given here. A pair of members is compared in the methods that have both. The methods disagree on it if two put it in opposite orders, each by more than any stated margin, and it's otherwise too close to tell if one is within that margin. Signs are counted likewise. A percentage is null where the mean size is within the margin. Agreement between methods doesn't show that they're right.", "quantities": [{"quantity": "log₁₀ of the precursor's uptake on the first surface over that on the second, at 250 °C", "methods_and_checks": ["Plane-wave PAW DFT, on periodic slabs. Learned potentials quenched any glass and proposed the poses and paths, and r²SCAN+rVV10 refined the lowest, so it gives the structures, bond lengths and charges. The other functionals' energies are single points on those structures, with hybrids only where the slab has a gap. A lower pose or path may exist, and only a few sorts of first reaction were searched. Rates are by transition-state theory, with the precursor at 10 Pa, and some vibrations only estimated. They can't exceed the collisions, so methods that reach that limit agree whatever their barriers. The precursor's uptake is how often an empty site gains it for at least a second. Where the bound molecule stays that long, every collision is assumed to count, less any that a calculated saddle before that state turns back. Otherwise it's the collisions times the chance of its likeliest reaction that leaves its central atom there. It has a range where a product can fall back or carry that atom off, or where the whole molecule, if it ignored its neighbours, would fill most sites but leaves within a second, as the further step that uses that state up takes a second or no time. Where r²SCAN+rVV10 has a by-product leave within that second, its calculated exit is the further step, and gives no range. A method that gives a member such a range has no value for it, so the tallies leave it out, and can overstate the agreement. An H that splits off on a metal is assumed not to return. rev-vdW-DF2 and optB88-vdW are close kin, so their agreement shows little. A star marks what is bound to the surface, and ·H a molecule or ligand that has taken up a hydrogen. This method's transition states missed our check against measurements: r²SCAN+rVV10 put 18 of 19, mostly of small molecules on silicon and metals, lower against the gas than experiments do, and was off by 0.38 eV on average (76% of their mean size, or 3.7 decades in a rate at 250 °C), and rev-vdW-DF2 by 0.30 eV (59%). A second check judged r²SCAN+rVV10's mean errors by pass marks that we fixed beforehand. Its measurements are mostly of small molecules, and its desorptions mostly of weakly bound ones, near 200 K. The 55 free-energy barriers to desorption from metals were 22% off, mostly too high, which passes, but is no better than guessing one value for all (rev-vdW-DF2 was 30% off, mostly too low, and misses). Without Au and Ag r²SCAN+rVV10's error is 32%, which would miss. The 31 on bare oxides and graphite were 18% off, which passes (rev-vdW-DF2 was 29% off, and misses). The 20 prefactors of desorption were 1.5 decades off, mostly too high, which only just passes, but is no better than guessing one value for all. The 16 free-energy barriers to a first reaction on metals were 26% off, mostly too low, which misses (rev-vdW-DF2 was 26% off, mostly too low, and misses). The 14 free-energy barriers to a layer's decomposition on metals were 51% off, mostly too high, which misses, and is no better than guessing one value for all (rev-vdW-DF2 was 50% off, and misses). The worst was four times too high, in a perfect layer that left its fragments no free site, and 3 more layers gave no value. The 10 chances that a precursor reacts at a collision were 4.2 decades off, too high in 8, which misses, and is no better than guessing one value for all (rev-vdW-DF2 was 4.0 decades off, too high in 8, and misses). About half of those references are our estimates from the dose that saturates a face, whereas the calculation is for its best site. The 12 chances that H₂ or CH₄ reacts at a collision with a metal were 1.6 decades off, too high in 12, which passes (rev-vdW-DF2 was 1.0 decades off, too high in 10, and passes). The 43 full layers' densities were 27% off, which misses. On metals the outcome was right for 42 of 43 molecules that react on heating, and 18 of 27 that leave whole, which misses. Another 5 of its slowest cases hadn't ended. No rate was checked for a precursor of Mo, Ru or Hf, on a native oxide, or for any precursor on a layer. Such calculations failed our test of whether they predict a measured selectivity. A kinetic rule, which we fixed beforehand, turned their energies into a call of growth on one surface, on the other, or with no selectivity. It was right for 22 of 50 published cases (44%), where always saying “no selectivity” is right for 25. Of the 25 selective cases it got 6 and had 3 backwards, and it called 9 of the other 25 selective. Where all the functionals agreed it was right for 19 of 38. On 24 further cases it got 11, as does that same guess. This tests the slabs, the energies and that rule together, and says nothing of any one energy's accuracy. The simpler comparisons of rates that are given here weren't tested themselves, and neither they nor the methods' agreement should be read as a forecast of whether or where a film grows. Each surface is one small, ideal patch, which is taken to stay as it is. A rate is that of the most reactive site that was found, however scarce, so a face with few such sites can seem as reactive as one with many. Steps, grain boundaries, dirt, later reactions, the precursor's decomposition in the gas and the growth of nuclei are left out, so a ratio of first steps' rates isn't a film's selectivity."], "members": [{"member": "Hf(NMe₂)₄ [tetrakis(dimethylamido)hafnium]", "note": "By r²SCAN+rVV10, on TiN(100) the precursor binds by 3.0 eV and stays, and is assumed to be taken up at every collision, which is an upper limit, as any barrier on its way in is left out. On HfO₂ the precursor is taken up by reacting (O–H* + Hf(NMe₂)₄ → O–Hf(NMe₂)₃* + HNMe₂), at about 10^4 s⁻¹. Its calculated uptake is within tenfold on the two by all 3 methods. It's over 1 s⁻¹ on both by all 3 methods. Its binding on HfO₂ has these doubts. The face has rearranged under the bound molecule, in that 1 of its Hf–O bonds parted. The binding includes that, and no barrier to it was searched for. Its reaction on HfO₂ has these doubts. Another proposed path, which might be lower, came to nothing in DFT.", "r²SCAN+rVV10": 0.0, "rev-vdW-DF2": 0.0, "optB88-vdW": 0.0}, {"member": "Hf(OtBu)₄ [tetrakis(tert-butoxo)hafnium]", "note": "By r²SCAN+rVV10, on TiN(100) the precursor binds by 3.7 eV and stays, and is assumed to be taken up at every collision, which is an upper limit, as any barrier on its way in is left out. On HfO₂ the precursor is taken up by reacting (O–H* + Hf(OtBu)₄ → O–Hf(OtBu)₃* + tBuOH), at about 10^4 s⁻¹. Its calculated uptake is within tenfold on the two by all 3 methods. It's over 1 s⁻¹ on both by all 3 methods. Its reaction on HfO₂ has these doubts. A neighbouring proton served, and at the path's end its group hasn't got the reacting group's own in return.", "r²SCAN+rVV10": 0.0, "rev-vdW-DF2": 0.0, "optB88-vdW": 0.0}, {"member": "LaCp₃ [tris(cyclopentadienyl)lanthanum]", "note": "By r²SCAN+rVV10, on TiN(100) the precursor is taken up by reacting (LaCp₃ → C₁₅H₁₄La* + H*, by C–H scission, on the face's metal atoms), at about 10^1 s⁻¹, or at about 10^4 s⁻¹ if the product of another path (LaCp₃ → La(C₅H₅)₂* + C₅H₅*), which can fall back, is used up at once. On TiN(100) that holds only if the H that it loses doesn't return. On HfO₂ the precursor is taken up by reacting (O–H* + LaCp₃ → O–La(C₅H₅)₂* + CpH), at about 10^4 s⁻¹. Its calculated uptake is left undecided between the two by all 3 methods. It's over 1 s⁻¹ on both by r²SCAN+rVV10 and optB88-vdW."}, {"member": "MoO₂Cl₂ [dichlorodioxomolybdenum]", "note": "By r²SCAN+rVV10, on TiN(100) the precursor binds by 4.9 eV and stays, and is assumed to be taken up at every collision, which is an upper limit, as any barrier on its way in is left out. On HfO₂ the precursor is taken up by reacting (O–H* + MoO₂Cl₂ → O–MoO₂Cl* + HCl), at very roughly 10^4 s⁻¹. On HfO₂ the top is approximate, so the rate is rough. Its calculated uptake is within tenfold on the two by all 3 methods. It's over 1 s⁻¹ on both by all 3 methods. Its binding on HfO₂ has these doubts. D3's coefficients for Mo switch near these structures, by a step of about 0.09 eV for each such atom, so HSE06-D3(BJ)'s values are less sure. Its reaction on HfO₂ has these doubts. Its top is a saddle that a separate search of ours found, and wasn't converged again here.", "r²SCAN+rVV10": 0.0, "rev-vdW-DF2": 0.0, "optB88-vdW": 0.0}, {"member": "TiCl₄ [titanium tetrachloride]", "note": "By r²SCAN+rVV10, on TiN(100) the precursor binds by 4.4 eV and stays, and is assumed to be taken up at every collision, which is an upper limit, as any barrier on its way in is left out. On HfO₂ the precursor binds by 2.2 eV and stays, and is taken up over a saddle on its way in, at about 10^4 s⁻¹. On HfO₂ its bound state already has a bond far longer than in the gas, and so is partly reacted. Its calculated uptake is within tenfold on the two by all 3 methods. It's over 1 s⁻¹ on both by all 3 methods. Its binding on HfO₂ has these doubts. One of the face's protons moved to, or well towards, another atom under the bound molecule. The binding includes that, and no barrier to it was searched for. The bound molecule has a bond far longer than in the gas (Ti–Cl, by 23%), so it's only loosely called whole.", "r²SCAN+rVV10": 0.0, "rev-vdW-DF2": 0.0, "optB88-vdW": 0.0}, {"member": "Y(MeCp)₃ [tris(methylcyclopentadienyl)yttrium]", "note": "By r²SCAN+rVV10, on TiN(100) the precursor is taken up by reacting (Y(MeCp)₃ → C₁₈H₂₀Y* + H*, by C–H scission, on the face's metal atoms), at about 10^1 s⁻¹, or at about 10^3 s⁻¹ if the product of another path (Y(MeCp)₃ → Y(MeCp)₂* + MeCp*), which can fall back, is used up at once. On TiN(100) that holds only if the H that it loses doesn't return. On HfO₂ the precursor is taken up by reacting (O–H* + Y(MeCp)₃ → O–Y(MeCp)₂* + MeCpH), at about 10^4 s⁻¹. Its calculated uptake is left undecided between the two by r²SCAN+rVV10 and optB88-vdW, but at least tenfold faster on HfO₂ by rev-vdW-DF2. It's over 1 s⁻¹ on both by r²SCAN+rVV10 and optB88-vdW. Its binding on HfO₂ has these doubts. The bound molecule comes within 2.8 Å of its periodic image, so its energy includes that contact. Its reaction on HfO₂ has these doubts. A path with a saddle 0.26 eV lower was passed over, for its poorer product or its other stages."}, {"member": "ZnEt₂ [diethylzinc]", "note": "By r²SCAN+rVV10, on TiN(100) the precursor is taken up by reacting (ZnEt₂ → C₄H₉Zn* + H*, by C–H scission, on the face's metal atoms), at about 10^-5 s⁻¹, or at very roughly 10^4 s⁻¹ if the product of another path (ZnEt₂ → ZnEt* + Et*), which can fall back, is used up at once. On TiN(100) that holds only if the H that it loses doesn't return. On HfO₂ the precursor is taken up by reacting (O–H* + ZnEt₂ → O–ZnEt* + C₂H₆), at about 10^3 s⁻¹. Its calculated uptake is left undecided between the two by r²SCAN+rVV10 and optB88-vdW, but at least tenfold faster on HfO₂ by rev-vdW-DF2."}, {"member": "ZrCl₄ [zirconium tetrachloride]", "note": "By r²SCAN+rVV10, on TiN(100) the precursor binds by 3.9 eV and stays, and is assumed to be taken up at every collision, which is an upper limit, as any barrier on its way in is left out. On HfO₂ the precursor binds by 2.7 eV and stays, and is assumed to be taken up at every collision, which is an upper limit, as any barrier on its way in is left out. Its calculated uptake is within tenfold on the two by all 3 methods. It's over 1 s⁻¹ on both by all 3 methods. Its binding on HfO₂ has these doubts. One of the face's protons moved to, or well towards, another atom under the bound molecule. The binding includes that, and no barrier to it was searched for.", "r²SCAN+rVV10": 0.0, "rev-vdW-DF2": 0.0, "optB88-vdW": 0.0}, {"member": "ZrCp(NMe₂)₃ [(cyclopentadienyl)tris(dimethylamido)zirconium]", "note": "By r²SCAN+rVV10, on TiN(100) the precursor is taken up by reacting (ZrCp(NMe₂)₃ → Zr(C₅H₅)(NMe₂)₂* + NMe₂*), at about 10^4 s⁻¹. On TiN(100) part of that reaction's way has no calculated top, so the rate may be too high. On HfO₂ the precursor is taken up by reacting (O–H* + ZrCp(NMe₂)₃ → O–Zr(C₅H₅)(NMe₂)₂* + HNMe₂), at about 10^4 s⁻¹. On HfO₂ DFT didn't search for a barrier on the way to that path's start, so the rate may be too high. Its calculated uptake is within tenfold on the two by r²SCAN+rVV10 and optB88-vdW, but at least tenfold faster on HfO₂ by rev-vdW-DF2. It's over 1 s⁻¹ on both by all 3 methods. Its binding on TiN(100) has these doubts. The bound molecule comes within 2.9 Å of its periodic image, so its energy includes that contact. Its reaction on TiN(100) has these doubts. One of its bonds parts where no saddle was located, so its saddle is that of another stage. On its path the molecule comes near its periodic image, so the values include that contact. Its binding on HfO₂ has these doubts. The face has rearranged under the bound molecule, in that 1 of its Hf–O bonds parted. The binding includes that, and no barrier to it was searched for.", "r²SCAN+rVV10": 0.0, "rev-vdW-DF2": -1.2, "optB88-vdW": 0.0}], "agreement": {"margin": 1.0, "all methods": {"on_each_member's_sign": {"agree": 0, "disagree": 0, "too_close_to_tell": 6}, "on_each_pair's_order": {"agree": 0, "disagree": 0, "too_close_to_tell": 15}}, "rev-vdW-DF2 against r²SCAN+rVV10": {"on_each_member's_sign": {"agree": 0, "disagree": 0, "too_close_to_tell": 6}, "on_each_pair's_order": {"agree": 0, "disagree": 0, "too_close_to_tell": 15}, "mean_difference": -0.2, "mean_absolute_difference_as_percent_of_the_mean_size": null, "mean_absolute_difference_in_changes_between_members_as_percent_of_their_mean_size": null}, "optB88-vdW against r²SCAN+rVV10": {"on_each_member's_sign": {"agree": 0, "disagree": 0, "too_close_to_tell": 6}, "on_each_pair's_order": {"agree": 0, "disagree": 0, "too_close_to_tell": 15}, "mean_difference": 0.0, "mean_absolute_difference_as_percent_of_the_mean_size": null, "mean_absolute_difference_in_changes_between_members_as_percent_of_their_mean_size": null}}}, {"quantity": "the precursor's binding energy on the first clean surface less that on the second, in eV, which is negative where the first binds it more strongly", "methods_and_checks": ["Plane-wave PAW DFT, on periodic slabs. Learned potentials quenched any glass and proposed the poses and paths, and r²SCAN+rVV10 refined the lowest, so it gives the structures, bond lengths and charges. The other functionals' energies are single points on those structures, with hybrids only where the slab has a gap. A lower pose or path may exist, and only a few sorts of first reaction were searched. This method's transition states missed our check against measurements: r²SCAN+rVV10 put 18 of 19, mostly of small molecules on silicon and metals, lower against the gas than experiments do, and was off by 0.38 eV on average (76% of their mean size, or 3.7 decades in a rate at 250 °C), and rev-vdW-DF2 by 0.30 eV (59%). A second check judged r²SCAN+rVV10's mean errors by pass marks that we fixed beforehand. Its measurements are mostly of small molecules, and its desorptions mostly of weakly bound ones, near 200 K. The 55 free-energy barriers to desorption from metals were 22% off, mostly too high, which passes, but is no better than guessing one value for all (rev-vdW-DF2 was 30% off, mostly too low, and misses). Without Au and Ag r²SCAN+rVV10's error is 32%, which would miss. The 31 on bare oxides and graphite were 18% off, which passes (rev-vdW-DF2 was 29% off, and misses). The 20 prefactors of desorption were 1.5 decades off, mostly too high, which only just passes, but is no better than guessing one value for all. The 16 free-energy barriers to a first reaction on metals were 26% off, mostly too low, which misses (rev-vdW-DF2 was 26% off, mostly too low, and misses). The 14 free-energy barriers to a layer's decomposition on metals were 51% off, mostly too high, which misses, and is no better than guessing one value for all (rev-vdW-DF2 was 50% off, and misses). The worst was four times too high, in a perfect layer that left its fragments no free site, and 3 more layers gave no value. The 10 chances that a precursor reacts at a collision were 4.2 decades off, too high in 8, which misses, and is no better than guessing one value for all (rev-vdW-DF2 was 4.0 decades off, too high in 8, and misses). About half of those references are our estimates from the dose that saturates a face, whereas the calculation is for its best site. The 12 chances that H₂ or CH₄ reacts at a collision with a metal were 1.6 decades off, too high in 12, which passes (rev-vdW-DF2 was 1.0 decades off, too high in 10, and passes). The 43 full layers' densities were 27% off, which misses. On metals the outcome was right for 42 of 43 molecules that react on heating, and 18 of 27 that leave whole, which misses. Another 5 of its slowest cases hadn't ended. No rate was checked for a precursor of Mo, Ru or Hf, on a native oxide, or for any precursor on a layer. These are calculated steps on ideal slabs, and no forecast of whether or where a film grows, even where the methods agree. A rule that we built on such steps called 22 of 50 published cases of selective deposition rightly (44%), where always saying “no selectivity” gets 25."], "members": [{"member": "Hf(NMe₂)₄ [tetrakis(dimethylamido)hafnium]", "note": "Its binding on HfO₂ has these doubts. The face has rearranged under the bound molecule, in that 1 of its Hf–O bonds parted. The binding includes that, and no barrier to it was searched for.", "r²SCAN+rVV10": -0.85, "rev-vdW-DF2": -0.68, "optB88-vdW": -0.67}, {"member": "Hf(OtBu)₄ [tetrakis(tert-butoxo)hafnium]", "r²SCAN+rVV10": -1.22, "rev-vdW-DF2": -1.08, "optB88-vdW": -1.02}, {"member": "LaCp₃ [tris(cyclopentadienyl)lanthanum]", "r²SCAN+rVV10": 0.32, "rev-vdW-DF2": 0.3, "optB88-vdW": 0.37}, {"member": "MoO₂Cl₂ [dichlorodioxomolybdenum]", "note": "Its binding on HfO₂ has these doubts. D3's coefficients for Mo switch near these structures, by a step of about 0.09 eV for each such atom, so HSE06-D3(BJ)'s values are less sure.", "r²SCAN+rVV10": -2.94, "rev-vdW-DF2": -2.65, "optB88-vdW": -2.67}, {"member": "TiCl₄ [titanium tetrachloride]", "note": "Its binding on HfO₂ has these doubts. One of the face's protons moved to, or well towards, another atom under the bound molecule. The binding includes that, and no barrier to it was searched for. The bound molecule has a bond far longer than in the gas (Ti–Cl, by 23%), so it's only loosely called whole.", "r²SCAN+rVV10": -2.15, "rev-vdW-DF2": -2.08, "optB88-vdW": -2.07}, {"member": "Y(MeCp)₃ [tris(methylcyclopentadienyl)yttrium]", "note": "Its binding on HfO₂ has these doubts. The bound molecule comes within 2.8 Å of its periodic image, so its energy includes that contact.", "r²SCAN+rVV10": 0.51, "rev-vdW-DF2": 0.41, "optB88-vdW": 0.47}, {"member": "ZnEt₂ [diethylzinc]", "r²SCAN+rVV10": -0.21, "rev-vdW-DF2": -0.17, "optB88-vdW": -0.04}, {"member": "ZrCl₄ [zirconium tetrachloride]", "note": "Its binding on HfO₂ has these doubts. One of the face's protons moved to, or well towards, another atom under the bound molecule. The binding includes that, and no barrier to it was searched for.", "r²SCAN+rVV10": -1.12, "rev-vdW-DF2": -1.13, "optB88-vdW": -1.09}, {"member": "ZrCp(NMe₂)₃ [(cyclopentadienyl)tris(dimethylamido)zirconium]", "note": "Its binding on TiN(100) has these doubts. The bound molecule comes within 2.9 Å of its periodic image, so its energy includes that contact. Its binding on HfO₂ has these doubts. The face has rearranged under the bound molecule, in that 1 of its Hf–O bonds parted. The binding includes that, and no barrier to it was searched for.", "r²SCAN+rVV10": -0.67, "rev-vdW-DF2": -0.5, "optB88-vdW": -0.5}], "agreement": {"margin": 0.05, "all methods": {"on_each_member's_sign": {"agree": 8, "disagree": 0, "too_close_to_tell": 1}, "on_each_pair's_order": {"agree": 35, "disagree": 1}}, "rev-vdW-DF2 against r²SCAN+rVV10": {"on_each_member's_sign": {"agree": 9, "disagree": 0}, "on_each_pair's_order": {"agree": 35, "disagree": 0, "too_close_to_tell": 1}, "mean_difference": 0.0833, "mean_absolute_difference_as_percent_of_the_mean_size": 10.1, "mean_absolute_difference_in_changes_between_members_as_percent_of_their_mean_size": 10.9}, "optB88-vdW against r²SCAN+rVV10": {"on_each_member's_sign": {"agree": 8, "disagree": 0, "too_close_to_tell": 1}, "on_each_pair's_order": {"agree": 35, "disagree": 1}, "mean_difference": 0.123, "mean_absolute_difference_as_percent_of_the_mean_size": 11.9, "mean_absolute_difference_in_changes_between_members_as_percent_of_their_mean_size": 8.9}}}]}